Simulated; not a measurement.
{"formula": "Sr(OH)2·H2O", "space_group": "Pmc2_1", "property": "band gap", "method": {"name": "HSE06, without phonons or spin–orbit coupling, but for the values that name the coupling", "program": "dft"}, "notes": ["Coordinates of k are in the reciprocal axes of the conventional cell."], "caution": "The crystal's structure or ground state is in some doubt; see the notes after the results.", "structure": {"cell": {"a": 3.646, "b": 6.117, "c": 6.578}, "sites": [["Sr", "2a", 0, 0.1317, 0], ["O", "2a", 0, 0.2837, 0.3767], ["O", "2b", 0.5, 0.0632, 0.7162], ["O", "2b", 0.5, 0.4426, 0.011], ["H", "2b", 0.5, 0.2029, 0.648], ["H", "2b", 0.5, 0.4696, 0.1556], ["H", "4c", 0.2091, 0.3766, 0.4245]], "relaxed_in": "r²SCAN+rVV10", "starting_structure": "a calculated one from the Materials Project"}, "values": {"band_gap_eV": 6.33, "gap_type": "indirect", "valence_top_at": "zone-boundary point k = (0, 0.5, 0)", "conduction_bottom_at": "Γ", "least_direct_gap_eV": 6.36, "least_direct_gap_at": "Γ", "band_gap_with_spin_orbit_eV": 6.32}, "ground_state": {"method": "r²SCAN+rVV10", "program": "dft", "energy_above_hull_meV_per_atom": 0, "band_gap_eV": 5.01, "magnetic_order": "none"}, "notes_on_the_results": {"notes": ["The gap with spin–orbit coupling is HSE06's, less the 0.01 eV that the coupling takes from the gap in r²SCAN on this structure.", "The remaining notes are on the crystal's structure and ground state.", "Learned potentials relaxed some other structures of this formula and put them higher, and DFT didn't calculate them, so one may still be lower."], "on_the_method": {"known_error": "In our tests on 19 crystals other than halides to which it gave over 6 eV, HSE06 missed the measured gap, mostly an edge of absorption, by 0.65 eV on average, and was usually too narrow."}}, "run_times": {"this_property": ["HSE06 single point with band energies (16 atoms, 45 k-points, bands at 7 k-points): 11 s on 16 vCPUs (AMD EPYC).", "r²SCAN single point, 2 runs (16 atoms): 5 s (60 k-points) and 10 s (240 k-points) on 4 vCPUs (AMD EPYC).", "r²SCAN single point with band energies (16 atoms, 60 k-points, bands at 102 k-points): 7 s on 16 vCPUs (AMD EPYC).", "r²SCAN single point with band energies (16 atoms, 60 k-points, bands at 15 k-points): 5 s on 4 vCPUs (AMD EPYC).", "r²SCAN+SOC single point with band energies (16 atoms, 60 k-points, with a search for the band edges over many further k-points): 19 s on 16 vCPUs (AMD EPYC).", "Together these used 11 vCPU-minutes.", "Of these, the runs added for a study of the band edges with spin–orbit coupling (methods run: r²SCAN, r²SCAN+SOC) used 8.3 vCPU-minutes.", "A calculation may also rest on runs that weren't added for it."]}}